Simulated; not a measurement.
{"formula": "Ba2Ni2Si", "space_group": "R-3m", "property": "electron–phonon coupling and superconductivity", "method": {"name": "An attempt at harmonic phonons and their coupling to the electrons by linear response in r²SCAN, without spin–orbit coupling, and then at the isotropic Eliashberg equations, with an assumed μ* of 0.13, the conventional value (arXiv:cond-mat/9604124), which we take at the phonons' root mean square energy", "program": "dft", "known_error": "In our tests on 39 superconductors it gave 0.3 to 5.5 times the measured transition temperature, and typically 1.3 times, on 20 its λ was typically 1.5 times the value inferred from experiment, and a few metals that hardly superconduct, or don't, got transitions of up to 12 K."}, "notes": ["The DFT code relaxed the crystal again in r²SCAN, where its volume is 4.1% larger and its cell's proportions change by 3%. Linear response gave its harmonic phonons and their coupling to the electrons, on a mesh that stands for a supercell 15 Å wide. The electrons' smearing of 0.4 eV, with which the phonons were calculated, can hide a weak charge-density wave. For the sums over the Fermi surface, the phonons and their coupling were interpolated onto a much denser mesh.", "Spin fluctuations are left out, and if they are strong here they would lower the transition, or remove it.", "In our test, V and two compounds of Ni got three to five times their measured transitions, and other crystals that are rich in V, Cr or Ni may too.", "The second relaxation and the linear response have no dispersion forces.", "The remaining notes are on the crystal's structure and ground state.", "r²SCAN+rVV10 can give a metal moments that are too large, or that the real one lacks, and can choose the wrong order."], "caution": "Some of these results are doubtful; see the notes after them.", "values": {"electron_phonon_coupling_lambda": null, "superconducting_temperature_K": null}, "structure": {"cell": {"a": 4.054, "c": 27.666}, "sites": [["Ba", "6c", 0, 0, 0.4278], ["Ni", "6c", 0, 0, 0.3184], ["Si", "3a", 0, 0, 0]], "relaxed_in": "r²SCAN+rVV10", "starting_structure": "a calculated one from the Alexandria database"}, "ground_state": {"method": "r²SCAN+rVV10", "program": "dft", "energy_above_hull_meV_per_atom": 21, "magnetic_order": "ferromagnetic", "kind_of_order_is_decided_in_this_method": false}, "notes_on_the_results": {"notes": ["No value is given. The ground state has moments, which a run in PBEsol didn't keep, and this calculation is of the crystal without them.", "The run's numbers follow all the same. They may be far off.", "Coupling: λ = 0.39, with 0.88 states per eV per atom at r²SCAN's Fermi level. The phonons that couple have a logarithmic mean of 9.7 meV and a root mean square of 15.2 meV, so λ⟨ω²⟩ = 90 meV². That product goes inversely as the mass of the atoms that move, so it weighs light atoms most, and compares the strength of scattering only between crystals of like masses. The highest phonon is 42.8 meV.", "Phonons under 9.1 meV give half of λ. By wavevector, the 44% of the zone that couples most strongly gives half. The three lowest of the 15 branches give 40%. By the atoms that move, Ba gives 0.23, Ni gives 0.12 and Si gives 0.04.", "Transition: the isotropic Eliashberg equations give 0.14 K with an assumed repulsion of μ* = 0.13 at the phonons' root mean square energy, 0.34 K with 0.10 and none down to 0.1 K with 0.16. McMillan's formula gives 0.17 K, and Allen and Dynes's 0.17 K.", "The anisotropic equations, which let the gap vary over the Fermi surface as it can in a clean crystal, and follow the density of states away from the Fermi level, give 0.26 K. At a quarter of that temperature, the middle 90% of the states at the Fermi level have gaps of 0.019 to 0.052 meV, a spread of 98% of their mean. With a transition under 1 K, that spread is unsure, and isn't among the values.", "The coupling makes the electrons 1 + λ = 1.39 times as heavy, and with that their heat capacity over the temperature is γ = 14.44 mJ/(mol K²) per formula unit. The bands alone give a plasma energy of E = 3.9 eV and a Fermi speed of v = 0.42 × 10⁶ m/s, in the mean over directions. Without defects, the London penetration depth is then ħc√(1 + λ)/E = 60 nm. Mitrović's fit gives a superconducting gap of Δ = 0.021 meV for the isotropic transition, and so a coherence length of ħv/(πΔ(1 + λ)) = 3040 nm.", "With an eighth of the points on the mesh for the Fermi surface, λ comes out within 1%, and the transition within 0.1 K. The full mesh's density of states is within 3% of the converged one. There were 2 runs, in which the phonons' mesh, the k-points and the Fermi surface's mesh stood for supercells of the following widths. At 13, 27 and 80 Å, the softest phonons depended much on their interpolation, and λ was 0.39. The run at 15, 30 and 121 Å gave this result. At q = (0, 0, 1.5) and q = (0.5, 0, 0.5) in the reciprocal axes of the cell that is given, where a distortion would double the primitive cell, the phonons are merely interpolated, so an instability there could be missed. Plainly interpolated, some phonons would be imaginary, and only their correction on a finer mesh of k-points makes them real, so λ is rougher than usual.", "The remaining notes are on the crystal's structure and ground state.", "The magnetic order is undecided, since a rougher run with opposed spins, which are slight within the atomic spheres, ended near or below parallel spins and wasn't followed up."]}, "run_times": {"this_property": ["r²SCAN single point, 2 runs (5 atoms): 7 s (100 k-points) and 16 s (722 k-points) on 4 vCPUs (Intel Xeon).", "r²SCAN relaxation (5 atoms, 392 k-points, 6 steps): 24 s on 4 vCPUs (Intel Xeon).", "r²SCAN DFPT electron–phonon coupling with its ground state, Boltzmann resistivity and Eliashberg equations (5 atoms, 128 k-points, 16-point q-mesh, 3,456-point fine k- and q-mesh): 7.2 min on 16 vCPUs (AMD EPYC).", "r²SCAN DFPT electron–phonon coupling with its ground state, Boltzmann resistivity and Eliashberg equations (5 atoms, 200 k-points, 25-point q-mesh, 12,800-point fine k- and q-mesh): 61 min on 60 vCPUs (Intel Xeon).", "Together these used 63 vCPU-hours."]}}